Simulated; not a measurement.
{"material": "Al₀.₅₆₂₅Ga₀.₄₃₇₅N/In₀.₀₆₂₅Al₀.₉₃₇₅N on AlN(0001)", "family": "junctions of wurtzite nitrides and oxides", "design": {"substrate": "AlN", "face": "0001", "first": "Al0.5625Ga0.4375N", "second": "In0.0625Al0.9375N"}, "junction": "Al₀.₅₆₂₅Ga₀.₄₃₇₅N/In₀.₀₆₂₅Al₀.₉₃₇₅N on AlN(0001)", "substrate": "AlN", "face": "0001", "method": "VASP. Each layer is strained to the substrate's lattice and relaxed in r²SCAN+rVV10. Its band edges are HSE06's, plus the shift that spin–orbit coupling gives the valence edge in r²SCAN. A superlattice of the two, relaxed in r²SCAN, lines them up. An alloy's conduction edge is the centre of its lowest unfolded valley.", "check_against_measurements": {"summary": "Against ten measured wurtzite junctions, all with GaN or ZnO as one side, changes in the barrier for holes were worse than predicting none. That comes from ScAlN on GaN, which missed a second-hand value (Jin et al., 2020, as quoted by Lonergan et al., 2026) by 0.79 eV. Our DFT code gives the same barrier within 0.01, and the cause is unchecked. Scandium was left out of these rules after that was seen. The other nine missed by 0.07 on average, where their measured barriers average only 0.11 and none is over 0.25, so they miss the bar too. Of four barriers for electrons, two came out at about half the measured value, and one at over twice it. Larger barriers are unchecked, and the gaps weren't scored.", "properties": {"barrier for electrons": {"bar": "missed, with only four measured junctions against the six needed, which were 0.18 eV off on barriers that average 0.33", "least_change_taken_as_resolved": "0.35 eV"}, "barrier for holes": {"bar": "missed, with an error in a change of 0.25 eV, or 0.09 without one junction with scandium, where predicting no change has 0.17 and the bar is half of that", "least_change_taken_as_resolved": "0.35 eV"}}, "failed": {"barrier for holes, counting one junction with scandium, which was then left out of the family": "an error in a change of 0.25 eV, against a bar of 0.09 and 0.17 for predicting no change"}}, "limits": "The atoms are at rest and the interfaces abrupt. Each layer is taken as coherent and uniform, whether or not it could be grown so. This method's gaps are mostly too small, by up to about 0.3 eV in cubic III–V compounds, 0.5 in cubic II–VI ones and 0.9 in ZnO, so it can close a narrow gap that is really open. On this polar face the layers' polarisation gives them fields. The barriers are the steps at the interfaces, without those. An alloy's small cell can split its top valence bands without any strain, which lifts its valence edge. The small cell also mixes the valleys, so the conduction edge can lie 0.3 eV above the cell's lowest level, and is then uncertain by about 0.1. The line-up is the mean over two cuts of the alloy's cell, of which the first is shown.", "definition": "A barrier is the step in energy that a carrier meets in passing from the first layer into the second, as the mean of the superlattice's two interfaces. For electrons it is the second layer's conduction edge less the first's, and for holes the first layer's valence edge less the second's.", "barriers_eV": {"HSE06": {"electrons": 0.268, "holes": 0.182}, "HSE06 with spin–orbit coupling": {"electrons": 0.268, "holes": 0.167}}, "alignment_as_calculated": "of type I, with both carriers in the first layer, though its smaller barrier is near enough to zero for the method's error to change the type", "fields_along_0001_in_the_superlattices_layers_MV_per_cm": [-1.8, 1.4], "first_layer": {"material": "Al0.5625Ga0.4375N", "cell": "one special quasirandom structure of 32 atoms", "unstrained_a_by_Vegards_law_A": 3.137, "mean_strain_in_plane_percent": -1.12, "strain_along_growth_axis_percent": 0.74, "mean_tensile_stress_in_plane_GPa": -5.2, "mean_bond_lengths_A": {"Al–N": 1.882, "Ga–N": 1.933}, "band_gap_eV": {"HSE06": 4.539, "HSE06 with spin–orbit coupling": 4.539}, "HSE06_valleys_above_conduction_edge_eV": {"Γ": [0.0], "U": [1.28, 1.28, 1.27], "K": [1.61], "M": [2.23, 2.23, 2.22]}, "r2SCAN_splitting_of_top_two_valence_bands_by_strain_and_the_cells_low_symmetry_eV": 0.022, "structure_before_relaxing": {"cell_A": [[6.204, 0.0, 0.0], [-3.102, 5.373, 0.0], [0.0, 0.0, 10.192]], "symbols": ["Al", "N", "Al", "N", "Ga", "N", "Al", "N", "Ga", "N", "Al", "N", "Al", "N", "Ga", "N", "Al", "N", "Ga", "N", "Al", "N", "Ga", "N", "Ga", "N", "Al", "N", "Al", "N", "Ga", "N"], "positions_A": [[-0.0, 1.791, 1.274], [-0.0, 1.791, 3.185], [1.551, 0.895, 3.822], [1.551, 0.895, 0.637], [-0.0, 1.791, 6.37], [-0.0, 1.791, 8.281], [1.551, 0.895, 8.918], [1.551, 0.895, 5.733], [-1.551, 4.477, 1.274], [-1.551, 4.477, 3.185], [-0.0, 3.582, 3.822], [-0.0, 3.582, 0.637], [-1.551, 4.477, 6.37], [-1.551, 4.477, 8.281], [-0.0, 3.582, 8.918], [-0.0, 3.582, 5.733], [3.102, 1.791, 1.274], [3.102, 1.791, 3.185], [4.653, 0.895, 3.822], [4.653, 0.895, 0.637], [3.102, 1.791, 6.37], [3.102, 1.791, 8.281], [4.653, 0.895, 8.918], [4.653, 0.895, 5.733], [1.551, 4.477, 1.274], [1.551, 4.477, 3.185], [3.102, 3.582, 3.822], [3.102, 3.582, 0.637], [1.551, 4.477, 6.37], [1.551, 4.477, 8.281], [3.102, 3.582, 8.918], [3.102, 3.582, 5.733]]}, "structure_after_relaxing": {"cell_A": [[6.204, 0.0, 0.0], [-3.102, 5.373, 0.0], [0.0, 0.0, 10.199]], "symbols": ["Al", "N", "Al", "N", "Ga", "N", "Al", "N", "Ga", "N", "Al", "N", "Al", "N", "Ga", "N", "Al", "N", "Ga", "N", "Al", "N", "Ga", "N", "Ga", "N", "Al", "N", "Al", "N", "Ga", "N"], "positions_A": [[0.009, 1.787, 1.278], [0.037, 1.81, 3.177], [1.554, 0.9, 3.82], [1.554, 0.93, 0.623], [0.01, 1.79, 6.368], [0.034, 1.77, 8.307], [1.557, 0.893, 8.92], [1.587, 0.879, 5.705], [-1.553, 4.483, 1.301], [-1.553, 4.477, 3.256], [-0.002, 3.576, 3.831], [-0.002, 3.547, 0.659], [-1.551, 4.482, 6.342], [-1.552, 4.522, 8.24], [-0.004, 3.59, 8.915], [-0.002, 3.615, 5.72], [3.093, 1.789, 1.28], [3.064, 1.814, 3.172], [4.651, 0.905, 3.825], [4.651, 0.932, 0.688], [3.094, 1.792, 6.359], [3.064, 1.77, 8.247], [4.644, 0.895, 8.926], [4.62, 0.882, 5.769], [1.553, 4.473, 1.301], [1.554, 4.436, 3.245], [3.105, 3.573, 3.841], [3.105, 3.544, 0.649], [1.552, 4.471, 6.342], [1.55, 4.479, 8.228], [3.104, 3.581, 8.904], [3.105, 3.577, 5.741]]}}, "second_layer": {"material": "In0.0625Al0.9375N", "cell": "one special quasirandom structure of 32 atoms", "unstrained_a_by_Vegards_law_A": 3.129, "mean_strain_in_plane_percent": -0.86, "strain_along_growth_axis_percent": 0.61, "mean_tensile_stress_in_plane_GPa": -4.1, "mean_bond_lengths_A": {"Al–N": 1.887, "In–N": 2.075}, "band_gap_eV": {"HSE06": 4.989, "HSE06 with spin–orbit coupling": 4.974}, "HSE06_valleys_above_conduction_edge_eV": {"Γ": [0.0], "U": [0.98, 0.98, 0.98], "K": [1.11], "M": [1.83, 1.83, 1.83]}, "r2SCAN_splitting_of_top_two_valence_bands_by_strain_and_the_cells_low_symmetry_eV": 0.031, "structure_before_relaxing": {"cell_A": [[6.204, 0.0, 0.0], [-3.102, 5.373, 0.0], [0.0, 0.0, 10.086]], "symbols": ["In", "N", "Al", "N", "Al", "N", "Al", "N", "Al", "N", "Al", "N", "Al", "N", "Al", "N", "Al", "N", "Al", "N", "Al", "N", "Al", "N", "Al", "N", "Al", "N", "Al", "N", "Al", "N"], "positions_A": [[-0.0, 1.791, 1.261], [-0.0, 1.791, 3.152], [1.551, 0.895, 3.782], [1.551, 0.895, 0.63], [-0.0, 1.791, 6.304], [-0.0, 1.791, 8.195], [1.551, 0.895, 8.826], [1.551, 0.895, 5.674], [-1.551, 4.477, 1.261], [-1.551, 4.477, 3.152], [-0.0, 3.582, 3.782], [-0.0, 3.582, 0.63], [-1.551, 4.477, 6.304], [-1.551, 4.477, 8.195], [-0.0, 3.582, 8.826], [-0.0, 3.582, 5.674], [3.102, 1.791, 1.261], [3.102, 1.791, 3.152], [4.653, 0.895, 3.782], [4.653, 0.895, 0.63], [3.102, 1.791, 6.304], [3.102, 1.791, 8.195], [4.653, 0.895, 8.826], [4.653, 0.895, 5.674], [1.551, 4.477, 1.261], [1.551, 4.477, 3.152], [3.102, 3.582, 3.782], [3.102, 3.582, 0.63], [1.551, 4.477, 6.304], [1.551, 4.477, 8.195], [3.102, 3.582, 8.826], [3.102, 3.582, 5.674]]}, "structure_after_relaxing": {"cell_A": [[6.204, 0.0, 0.0], [-3.102, 5.373, 0.0], [0.0, 0.0, 10.095]], "symbols": ["In", "N", "Al", "N", "Al", "N", "Al", "N", "Al", "N", "Al", "N", "Al", "N", "Al", "N", "Al", "N", "Al", "N", "Al", "N", "Al", "N", "Al", "N", "Al", "N", "Al", "N", "Al", "N"], "positions_A": [[-0.0, 1.791, 1.289], [-0.0, 1.791, 3.398], [1.572, 0.883, 3.831], [1.671, 0.826, 0.558], [0.0, 1.791, 6.292], [-0.0, 1.791, 8.209], [1.566, 0.887, 8.778], [1.564, 0.888, 5.72], [-1.54, 4.483, 1.237], [-1.545, 4.481, 3.16], [0.0, 3.606, 3.831], [0.0, 3.721, 0.558], [-1.559, 4.473, 6.305], [-1.564, 4.47, 8.189], [0.0, 3.599, 8.778], [-0.0, 3.597, 5.72], [3.102, 1.779, 1.237], [3.102, 1.784, 3.16], [4.632, 0.883, 3.831], [4.533, 0.826, 0.558], [3.102, 1.801, 6.305], [3.102, 1.806, 8.189], [4.638, 0.887, 8.778], [4.64, 0.888, 5.72], [1.54, 4.483, 1.237], [1.545, 4.481, 3.16], [3.102, 3.582, 3.762], [3.102, 3.582, 0.648], [1.559, 4.473, 6.305], [1.564, 4.47, 8.189], [3.102, 3.582, 8.821], [3.102, 3.582, 5.666]]}}, "superlattice_before_relaxing": {"cell_A": [[6.204, 0.0, 0.0], [-3.102, 5.373, 0.0], [0.0, 0.0, 30.441]], "symbols": ["Al", "N", "Al", "N", "Ga", "N", "Al", "N", "Ga", "N", "Al", "N", "Al", "N", "Ga", "N", "Al", "N", "Ga", "N", "Al", "N", "Ga", "N", "Ga", "N", "Al", "N", "Al", "N", "Ga", "N", "Al", "N", "Al", "N", "Ga", "N", "Al", "N", "Al", "N", "Ga", "N", "Ga", "N", "Al", "N", "In", "N", "Al", "N", "Al", "N", "Al", "N", "Al", "N", "Al", "N", "Al", "N", "Al", "N", "Al", "N", "Al", "N", "Al", "N", "Al", "N", "Al", "N", "Al", "N", "Al", "N", "Al", "N", "In", "N", "Al", "N", "Al", "N", "Al", "N", "Al", "N", "Al", "N", "Al", "N", "Al", "N"], "positions_A": [[0.009, 1.787, 1.278], [0.037, 1.81, 3.177], [1.554, 0.9, 3.82], [1.554, 0.93, 0.623], [0.01, 1.79, 6.368], [0.034, 1.77, 8.307], [1.557, 0.893, 8.92], [1.587, 0.879, 5.705], [-1.553, 4.483, 1.301], [-1.553, 4.477, 3.256], [-0.002, 3.576, 3.831], [-0.002, 3.547, 0.659], [-1.551, 4.482, 6.342], [-1.552, 4.522, 8.24], [-0.004, 3.59, 8.915], [-0.002, 3.615, 5.72], [3.093, 1.789, 1.28], [3.064, 1.814, 3.172], [4.651, 0.905, 3.825], [4.651, 0.932, 0.688], [3.094, 1.792, 6.359], [3.064, 1.77, 8.247], [4.644, 0.895, 8.926], [4.62, 0.882, 5.769], [1.553, 4.473, 1.301], [1.554, 4.436, 3.245], [3.105, 3.573, 3.841], [3.105, 3.544, 0.649], [1.552, 4.471, 6.342], [1.55, 4.479, 8.228], [3.104, 3.581, 8.904], [3.105, 3.577, 5.741], [0.009, 1.787, 11.476], [0.037, 1.81, 13.376], [1.554, 0.9, 14.019], [1.554, 0.93, 10.822], [-1.553, 4.483, 11.499], [-1.553, 4.477, 13.455], [-0.002, 3.576, 14.03], [-0.002, 3.547, 10.858], [3.093, 1.789, 11.479], [3.064, 1.814, 13.371], [4.651, 0.905, 14.024], [4.651, 0.932, 10.887], [1.553, 4.473, 11.5], [1.554, 4.436, 13.443], [3.105, 3.573, 14.04], [3.105, 3.544, 10.848], [-0.0, 1.791, 16.587], [-0.0, 1.791, 18.696], [1.572, 0.883, 19.129], [1.671, 0.826, 15.856], [-0.0, 1.791, 21.59], [-0.0, 1.791, 23.507], [1.566, 0.887, 24.076], [1.564, 0.888, 21.019], [-1.54, 4.483, 16.536], [-1.545, 4.481, 18.458], [-0.0, 3.606, 19.129], [-0.0, 3.721, 15.856], [-1.559, 4.473, 21.603], [-1.564, 4.47, 23.487], [-0.0, 3.599, 24.076], [0.0, 3.597, 21.019], [3.102, 1.779, 16.536], [3.102, 1.784, 18.458], [4.632, 0.883, 19.129], [4.533, 0.826, 15.856], [3.102, 1.801, 21.603], [3.102, 1.806, 23.487], [4.638, 0.887, 24.076], [4.64, 0.888, 21.019], [1.54, 4.483, 16.536], [1.545, 4.481, 18.458], [3.102, 3.582, 19.06], [3.102, 3.582, 15.946], [1.559, 4.473, 21.603], [1.564, 4.47, 23.487], [3.102, 3.582, 24.119], [3.102, 3.582, 20.964], [-0.0, 1.791, 26.682], [-0.0, 1.791, 28.791], [1.572, 0.883, 29.224], [1.671, 0.826, 25.951], [-1.54, 4.483, 26.631], [-1.545, 4.481, 28.554], [-0.0, 3.606, 29.224], [-0.0, 3.721, 25.951], [3.102, 1.779, 26.631], [3.102, 1.784, 28.554], [4.632, 0.883, 29.224], [4.533, 0.826, 25.951], [1.54, 4.483, 26.631], [1.545, 4.481, 28.554], [3.102, 3.582, 29.155], [3.102, 3.582, 26.041]]}, "superlattice_after_relaxing": {"cell_A": [[6.204, 0.0, 0.0], [-3.102, 5.373, 0.0], [0.0, 0.0, 30.441]], "symbols": ["Al", "N", "Al", "N", "Ga", "N", "Al", "N", "Ga", "N", "Al", "N", "Al", "N", "Ga", "N", "Al", "N", "Ga", "N", "Al", "N", "Ga", "N", "Ga", "N", "Al", "N", "Al", "N", "Ga", "N", "Al", "N", "Al", "N", "Ga", "N", "Al", "N", "Al", "N", "Ga", "N", "Ga", "N", "Al", "N", "In", "N", "Al", "N", "Al", "N", "Al", "N", "Al", "N", "Al", "N", "Al", "N", "Al", "N", "Al", "N", "Al", "N", "Al", "N", "Al", "N", "Al", "N", "Al", "N", "Al", "N", "Al", "N", "In", "N", "Al", "N", "Al", "N", "Al", "N", "Al", "N", "Al", "N", "Al", "N", "Al", "N"], "positions_A": [[0.003, 1.792, 1.263], [0.035, 1.813, 3.169], [1.552, 0.903, 3.806], [1.564, 0.924, 0.671], [0.011, 1.791, 6.356], [0.036, 1.77, 8.297], [1.558, 0.894, 8.906], [1.587, 0.881, 5.694], [-1.559, 4.473, 1.308], [-1.556, 4.475, 3.26], [-0.002, 3.576, 3.823], [-0.002, 3.561, 0.653], [-1.549, 4.484, 6.33], [-1.549, 4.524, 8.229], [-0.003, 3.588, 8.902], [-0.001, 3.616, 5.714], [3.099, 1.797, 1.289], [3.068, 1.821, 3.178], [4.653, 0.907, 3.819], [4.64, 0.926, 0.68], [3.094, 1.791, 6.346], [3.065, 1.767, 8.235], [4.646, 0.897, 8.912], [4.621, 0.882, 5.764], [1.558, 4.471, 1.301], [1.557, 4.436, 3.244], [3.105, 3.576, 3.846], [3.104, 3.542, 0.608], [1.551, 4.473, 6.334], [1.549, 4.481, 8.219], [3.106, 3.581, 8.878], [3.105, 3.578, 5.743], [0.011, 1.787, 11.469], [0.039, 1.81, 13.38], [1.569, 0.892, 13.991], [1.553, 0.932, 10.81], [-1.556, 4.482, 11.473], [-1.559, 4.474, 13.427], [-0.0, 3.594, 13.996], [-0.002, 3.545, 10.847], [3.095, 1.792, 11.457], [3.065, 1.822, 13.347], [4.638, 0.896, 13.994], [4.654, 0.934, 10.876], [1.56, 4.471, 11.472], [1.562, 4.433, 13.413], [3.105, 3.575, 14.029], [3.107, 3.542, 10.821], [0.012, 1.795, 16.615], [-0.0, 1.791, 18.717], [1.57, 0.882, 19.149], [1.676, 0.83, 15.864], [-0.002, 1.79, 21.604], [-0.001, 1.79, 23.516], [1.565, 0.886, 24.085], [1.562, 0.886, 21.032], [-1.539, 4.485, 16.544], [-1.546, 4.482, 18.468], [-0.002, 3.606, 19.147], [0.002, 3.719, 15.868], [-1.561, 4.472, 21.619], [-1.565, 4.468, 23.497], [-0.001, 3.598, 24.088], [-0.002, 3.597, 21.03], [3.097, 1.784, 16.565], [3.097, 1.785, 18.479], [4.63, 0.882, 19.144], [4.534, 0.83, 15.924], [3.101, 1.8, 21.616], [3.101, 1.805, 23.495], [4.636, 0.885, 24.085], [4.638, 0.887, 21.029], [1.542, 4.476, 16.556], [1.544, 4.477, 18.474], [3.102, 3.583, 19.079], [3.104, 3.579, 15.954], [1.558, 4.472, 21.616], [1.563, 4.469, 23.495], [3.1, 3.581, 24.13], [3.101, 3.582, 20.977], [-0.001, 1.787, 26.684], [-0.001, 1.787, 28.785], [1.571, 0.885, 29.227], [1.671, 0.824, 25.954], [-1.541, 4.483, 26.636], [-1.547, 4.482, 28.554], [-0.002, 3.603, 29.218], [-0.001, 3.719, 25.958], [3.101, 1.776, 26.634], [3.102, 1.782, 28.55], [4.631, 0.886, 29.23], [4.531, 0.824, 25.954], [1.539, 4.483, 26.637], [1.545, 4.482, 28.558], [3.102, 3.578, 29.152], [3.101, 3.581, 26.046]]}, "run_times": ["r²SCAN+rVV10 relaxation of a strained layer in VASP, 2 runs (32 atoms): 714 to 1,158 s each on 16 vCPUs (AMD EPYC, Intel Xeon).", "r²SCAN and HSE06 levels of a strained layer in VASP, 2 runs (32 atoms): 778 to 1,577 s each on 16 vCPUs (AMD EPYC, Intel Xeon).", "r²SCAN levels of a strained layer, without and with spin–orbit coupling, in VASP, 2 runs (32 atoms): 345 to 665 s each on 16 vCPUs (Intel Xeon).", "r²SCAN relaxation of the superlattice in VASP, 2 runs (96 atoms): 724 to 991 s each on 60 vCPUs (AMD EPYC, Intel Xeon)."]}